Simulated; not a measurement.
{"formula": "Ni6Cu5Si", "space_group": "Cmmm", "property": "optical response and colour of a metal", "method": {"name": "r²SCAN", "program": "dft", "known_error": "In our tests on 21 metals, its reflectance near 633 nm missed the measured one by 4 percentage points in the median, but by 19 to 28 in copper, TiN and AuAl₂, and in an earlier test by 38 in VN."}, "notes": ["The spectrum is that of independent particles, without local fields or spin–orbit coupling. The free electrons' damping isn't calculated, but taken as 0.1 eV. The transitions between bands are smeared by 0.1 eV, and their lifetimes, which would smooth peaks and dips, are left out.", "A reflectance is a flat surface's at normal incidence, and the colour is that of its mirror reflection in daylight. They and ε are means over polarisations. The film is free-standing and has that mean ε, and the sunlight is AM1.5G. The sphere is far smaller than the wavelength, and a value for a range is a mean over photon energy.", "r²SCAN puts the filled d bands of Cu too high, so any transitions from them begin too low, in a true metal by some tenths of an eV.", "The lowest plasmon is taken as the first energy at which ε₁ rises through zero with an ε₂ under 2, or under 5 if that zero is sharp. The strongest peak of energy loss can lie far higher. Over 8 eV ε₁ often grazes zero, so the plasmon can be many eV wide, and another zero could have counted. Its energy hasn't been tested against measurement."], "structure": {"cell": {"a": 3.94, "b": 11.831, "c": 5.573}, "sites": [["Ni", "4k", 0, 0, 0.2638], ["Ni", "8n", 0, 0.3403, 0.2561], ["Cu", "2b", 0.5, 0, 0], ["Cu", "4i", 0, 0.1692, 0], ["Cu", "4j", 0, 0.1731, 0.5], ["Si", "2c", 0.5, 0, 0.5]], "relaxed_in": "r²SCAN", "starting_structure": "a guess, made by putting other elements into a known structure and scaling its cell"}, "values": {"unscreened_plasma_energy_of_free_electrons_eV": 4.1, "least_unscreened_plasma_energy_over_polarisations_eV": 3.83, "polarisation_of_plasmon_and_onset": "along a", "lowest_plasmon_eV": 15.21, "interband_onset_eV": null, "reflectance_percent": {"450 nm": 53, "550 nm": 60, "633 nm": 64, "650 nm": 65}, "permittivity_at_633_nm": {"ε1": -9.4, "ε2": 17}, "interband_ε2": {"0.5 eV": 70, "0.75 eV": 55, "1 eV": 49, "1.25 eV": 38, "1.5 eV": 27, "2 eV": 17, "3 eV": 9.5, "5 eV": 5.8}, "plasmonic_quality_−ε1/ε2_at_633_nm": 0.54, "colour_CIELAB": {"L*": 82, "a*": 0, "b*": 7, "C*": 7}, "sunlight_absorbed_by_an_opaque_piece_percent": 35, "daylight_through_a_10_nm_film_percent": 28, "width_of_hyperbolic_range_eV": 0.0, "absorption_of_a_small_sphere_in_water_um2_per_um3": {"400 to 700 nm": 21, "700 to 1350 nm": 4.1}, "mean_interband_ε2_from_800_to_2500_nm": 46}, "ground_state": {"method": "r²SCAN", "program": "dft", "energy_above_hull_meV_per_atom": 57, "magnetic_order": "none"}, "notes_on_the_results": {"notes": ["The free electrons' plasma energy is 4.10 eV (4.4 along a, 3.8 along b and 4.0 along c). The plasmon is given for light polarised along a, where the crystal conducts best. That polarisation's ε₁ first rises through zero at 4.43 eV, but with an ε₂ of 5.1 that is too damped to count as a plasmon. The lowest zero that is sharp, or has little loss, is the plasmon at 15.21 eV.", "Up to 8 eV, the mean ε₂ of the transitions between bands has a local peak of 8.3 at 5.5 eV. For light polarised along a, the ε₂ of the transitions between bands is already over 1 at 0.3 eV, the lowest energy that is looked at, so no onset is given. A clear window, in which it stays under 1 just above the plasmon, is looked for only where the plasmon lies under 5 eV.", "At 633 nm, depending on the polarisation, it reflects 65% along a, 64% along b and 63% along c, a contrast of 2 points.", "Between 0.5 and 5 eV, a small sphere of it in water absorbs with its most prominent peak at 4.24 eV, where its cross-section for each volume is 64 μm² per μm³ and ε is −0.76 + 5.6i for the polarisation that absorbs most. The sphere's plasmon needs ε₁ near −3.5 and a small ε₂.", "From 7.66 eV to 8 eV, the highest that is looked at, ε₁ is negative for one polarisation and positive for another, and that is the widest of several such stretches. But to count as hyperbolic it has to be larger in size than ε₂ in both, and no such range is 0.05 eV wide. Within that stretch it comes nearest at 7.99 eV, where ε is 0.05 + 4.0i along a, −0.01 + 3.9i along b and −0.33 + 4.4i along c."]}, "run_times": {"this_property": ["r²SCAN single point with independent-particle optics (12 atoms, 480 k-points, 240-point k-mesh for the optics, 179 bands, k·p interpolation between the k-points): 3.5 min on 4 vCPUs (Intel Xeon)."]}}